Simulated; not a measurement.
{"formula": "BaPd6Ge4", "space_group": "P-6m2", "property": "electric field gradients and quadrupole couplings", "method": {"name": "r²SCAN", "program": "dft", "known_error": "In our tests on 74 crystals, 83 quadrupole couplings of various elements lay typically 10% from the measured ones, and within 25% four times in five, though small ones can be far off."}, "caution": "Some of these results are doubtful; see the notes after them.", "values": {"sites": null}, "structure": {"cell": {"a": 7.288, "c": 4.138}, "sites": [["Ba", "1a", 0, 0, 0], ["Pd", "3j", 0.535, 0.465, 0], ["Pd", "3k", 0.2044, 0.7956, 0.5], ["Ge", "1c", "1/3", "2/3", 0], ["Ge", "3k", 0.7979, 0.2021, 0.5]], "relaxed_in": "r²SCAN", "starting_structure": "a calculated one from the Alexandria database"}, "ground_state": {"method": "r²SCAN", "program": "dft", "energy_above_hull_meV_per_atom": 33, "magnetic_order": "none"}, "notes_on_the_results": {"notes": ["The gradients are for atoms at rest. Vzz is the tensor's principal value of largest size, in 10²¹ V/m², and η its asymmetry. C_Q is the size of eQVzz/h, for ¹³⁷Ba, which has spin 3/2 and Q = +236 mb (Stone, IAEA, INDC(NDS)-0833, 2021). A site's number counts its element's sites in the structure's order. None is given as a value, since a gradient at Ba didn't settle.", "The gradient at Ba didn't settle, since its Vzz of about +0.30 changes by 0.20 on a coarser mesh of k-points.", "Vzz at other sites: Pd1 +0.21, Pd2 +2.71, Ge1 +0.31, Ge2 +5.48. Vzz at Pd1 and Ge1 is unsure, since it changes much with the k-points.", "At another element's site that isn't called unsure, a coarser mesh of k-points may change the gradient by up to a quarter, or by 0.04 × 10²¹ V/m² where it is small."]}, "run_times": {"this_property": ["r²SCAN single point with electric field gradients (11 atoms, 1,215 k-points): 18 s on 16 vCPUs (AMD EPYC).", "r²SCAN single point with electric field gradients (11 atoms, 588 k-points): 35 s on 4 vCPUs (AMD EPYC).", "Together these used 7.1 vCPU-minutes."]}}